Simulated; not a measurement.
{"formula": "Sc2RuAl", "space_group": "Fm-3m", "property": "plasma frequency and Fermi velocity", "method": {"name": "r²SCAN", "program": "The DFT code and BoltzTraP2 26.3.1", "known_error": "In our tests on 28 metals, its plasma frequencies missed the measured ones by 13% in the median and were mostly too high, most of all in the magnets Fe and FeSn, at 1.7 and 2.6 times the measured."}, "notes": ["BoltzTraP2 interpolated the bands from 104 irreducible k-points. The sums over the Fermi surface are at 300 K, without spin–orbit coupling. The plasma frequency is Drude's, unscreened. All electrons are taken to have one mean free path λ, which isn't calculated. Correlations that make electrons heavier are left out."], "structure": {"cell": {"a": 6.567}, "sites": [["Sc", "8c", 0.25, 0.25, 0.25], ["Ru", "4a", 0, 0, 0], ["Al", "4b", 0.5, 0.5, 0.5]], "relaxed_in": "r²SCAN", "starting_structure": "a calculated one from the Open Quantum Materials Database"}, "values": {"plasma_frequency_eV": 4.37, "rms_fermi_velocity_1e5_m_per_s": 4.9, "resistivity_times_mean_free_path_1e-16_ohm_m2": 12.8}, "ground_state": {"method": "r²SCAN", "program": "dft", "energy_above_hull_meV_per_atom": 64, "magnetic_order": "none"}, "notes_on_the_results": {"notes": ["On their own k-mesh, these sums have 0.54 states per eV and atom at the Fermi level.", "The remaining notes are on the crystal's structure and ground state.", "The crystal lies 64 meV per atom above another structure of this formula, one built by analogy with a form of Sc₂RuIn, in space group P4/mmm."]}, "run_times": {"this_property": ["r²SCAN single point with band energies, 3 runs (4 atoms, 9×9×9 k-mesh): from 6 s (bands at 45 k-points) to 8 s (bands at 320 k-points) on 4 vCPUs (Intel Xeon), summing to 21 s.", "BoltzTraP2, band interpolation and Boltzmann transport, 2 runs (4 atoms, 3 bands): 4 s (45 irreducible k-points) and 4 s (104 irreducible k-points) on 4 vCPUs (AMD EPYC).", "Together these used 1.9 vCPU-minutes."]}}